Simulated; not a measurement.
{"formula": "C12H12BrIO2", "space_group": "P-1", "property": "refractive index and optical absorption", "method": {"name": "r²SCAN+rVV10 by independent particles, moved to HSE06's gap, without excitons, local fields, phonons or spin–orbit coupling", "program": "dft", "known_error": "In our tests on three crystals of molecules or rare-gas atoms the refractive index was 6 to 9% too high, partly because their relaxed cells are denser than the measured ones."}, "notes": ["Local fields, which are strong in a molecule or a molecular ion, would lower the index most along its bonds, and can halve the birefringence, though they hardly changed a carbonate's. If p, d or f levels of I form a band edge, spin–orbit coupling mixes them, which can brighten a weak or forbidden transition, though not one that parity forbids, and can shrink the spread between polarisations.", "The onsets rest on HSE06's gap, which is too narrow in such crystals, and leave out excitons, which lower a real edge and so take back much of that error, or reverse it. In our two tests, that gap lay 0.3 and 0.4 eV above the measured edge of absorption.", "Coordinates of k are in the reciprocal axes of the conventional cell.", "The remaining notes are on the crystal's structure and ground state.", "In a crystal of molecules, the gap in r²SCAN+rVV10 was typically 35 to 45% narrower than by G₀W₀ in our tests.", "With spin–orbit coupling a gap in r²SCAN+rVV10 is usually too narrow, so it needn't be nearer the real one than the gap without."], "caution": "Some of these results are doubtful; see the notes after them.", "structure": {"cell": {"a": 7.779, "b": 8.811, "c": 10.703, "alpha": 104.25, "beta": 109.77, "gamma": 101.25}, "sites": [["C", "2i", 0.0063, 0.2395, 0.1877], ["C", "2i", 0.0181, 0.3095, 0.4288], ["C", "2i", 0.0412, 0.325, 0.6605], ["C", "2i", 0.0471, 0.8466, 0.3475], ["C", "2i", 0.0901, 0.2083, 0.0925], ["C", "2i", 0.1174, 0.2892, 0.3325], ["C", "2i", 0.2016, 0.4287, 0.8014], ["C", "2i", 0.2082, 0.8865, 0.3027], ["C", "2i", 0.2485, 0.9429, 0.4557], ["C", "2i", 0.2859, 0.2291, 0.1439], ["C", "2i", 0.3149, 0.3142, 0.3818], ["C", "2i", 0.4012, 0.2854, 0.2876], ["H", "2i", 0.0046, 0.167, 0.9801], ["H", "2i", 0.0559, 0.0862, 0.6782], ["H", "2i", 0.0696, 0.6154, 0.3688], ["H", "2i", 0.1465, 0.7781, 0.8495], ["H", "2i", 0.1467, 0.443, 0.8836], ["H", "2i", 0.2109, 0.9772, 0.2508], ["H", "2i", 0.2615, 0.5498, 0.799], ["H", "2i", 0.2831, 0.0735, 0.5086], ["H", "2i", 0.3146, 0.3708, 0.8277], ["H", "2i", 0.3212, 0.878, 0.5197], ["H", "2i", 0.4014, 0.3544, 0.4942], ["H", "2i", 0.446, 0.6968, 0.6751], ["O", "2i", 0.1263, 0.3125, 0.5571], ["O", "2i", 0.1443, 0.6811, 0.6066], ["I", "2i", 0.3194, 0.7043, 0.215], ["Br", "2i", 0.397, 0.1717, 0.0134]], "relaxed_in": "r²SCAN+rVV10", "starting_structure": "a measured one from the Crystallography Open Database"}, "values": {"refractive_index_at_long_wavelengths": 1.75, "electronic_permittivity": 3.07, "refractive_index_at_589_nm": 1.79, "refractive_index_at_589_nm_by_polarisation": {"at 16° from b": 1.61, "at 54° from a": 1.78, "at 36° from a": 1.97}, "birefringence_at_long_wavelengths": 0.321, "birefringence_at_589_nm": 0.367, "abbe_number": 25, "onset_of_direct_absorption_at_1_per_μm_eV": 4.46, "onset_above_band_gap_eV": 0.04, "onset_of_direct_absorption_at_10_per_μm_eV": 4.5, "direct_absorption_at_589_nm_per_μm": 0, "efficiency_of_an_ideal_solar_cell_0.5_μm_thick_by_direct_absorption_percent": 0.0}, "ground_state": {"method": "r²SCAN+rVV10", "program": "dft", "energy_above_hull_meV_per_atom": 215, "magnetic_order": "none"}, "notes_on_the_results": {"notes": ["Every transition is moved up by 0.82 eV, which makes the least direct gap 4.46 eV, as in HSE06. The band gap in HSE06 is 4.42 eV, and without phonons nothing is absorbed between the two.", "The transition across r²SCAN+rVV10's least direct gap, at a point near k = (0.15, 0.17, −0.38), is weak: its Kane energy 2|p|²/m is 0.09 eV, as a mean over polarisations. The first transition at that point whose mean Kane energy is 1 eV or more lies 0.09 eV higher. But absorption is strong just above that gap, so the transition across the least direct gap doesn't describe the edge.", "Some polarisation reaches 1 per μm at 4.46 eV, and at 4.83 eV all of them do, a spread of 0.37 eV. The first polarisation lies at 34° from c and the last nearly perpendicular to the ac plane, 84° apart.", "Up to 11 eV, the mean ε₂, smoothed by 0.1 eV, has 6 peaks, of which the lowest in energy and the most prominent are 2.4 at 5.0 eV, 2.1 at 6.1 eV, 2.8 at 8.0 eV and 3.3 at 9.4 eV.", "Spin–orbit coupling, which is left out, narrows the least direct gap by 0.16 eV, and may move the onsets by as much."]}, "run_times": {"this_property": ["HSE06 single point with band energies (56 atoms, 12 k-points, bands at 10 k-points): 60 s on 32 vCPUs (Intel Xeon).", "r²SCAN+rVV10 single point with independent-particle optics (56 atoms, 36 k-points, 242 bands, k·p interpolation between the k-points): 47 s on 16 vCPUs (AMD EPYC).", "r²SCAN+rVV10 single point with independent-particle optics (56 atoms, 36 k-points, 1 k-point for the optics, 89 empty bands): 48 s on 16 vCPUs (Intel Xeon).", "Together these used 57 vCPU-minutes."]}}